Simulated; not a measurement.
{"fragment": "AlH(CH3)2", "formula": "AlC2H7", "covered_by": "Me-amd*, 5 in the cell, or 3.0 a nm²", "abbreviations": {"Me-amd": "N,N'-dimethylacetamidinate, C4H9N2"}, "face": "NiAl(110)", "about": "Part of a network of reactions for the thermal atomic layer deposition of NiAl on itself. The slab was cut from the crystal at rev-vdW-DF2's lattice (a = 2.881 Å), and is 6.2 Å thick, with its lowest 50% of atoms held and Al and Ni outermost. In rev-vdW-DF2 it had the lowest surface energy of 8 endings of 5 low-index faces that aren't polar, each in its smallest cell, at chemical potentials midway between those of the film's equilibria with its two neighbouring solids. In rev-vdW-DF2's tests of this slab with Cl, CO and an adatom, a finer k-mesh than the energies' moved an energy of adsorption by up to 0.02 eV (1.2%), a wider cell (where the site was the same) by 0.01 eV (1.1%), and more held layers by 0.04 eV (2.9%), where the percentages are of those energies' mean size.", "method": "Plane-wave PAW DFT in our DFT code. rev-vdW-DF2 made the structures and vibrations, from starts that learned potentials proposed, and r²SCAN+rVV10, optB88-vdW and RPBE are single points on those structures. optB88-vdW is close kin to rev-vdW-DF2, so their agreement shows little. RPBE has no dispersion, so it binds large fragments too weakly, to the slab and to each other. A star marks what is adsorbed. Energies are electronic, with no zero-point energy unless they say so. PET-MAD ran with D3 dispersion. The slab is Al56Ni56, with its lowest 56 atoms held, in a cell of 1.64 nm² by 27.5 Å, with a dipole correction. Its k-mesh is 2×2 shifted for structures and 3×3 for energies, which are extrapolated from a Gaussian smearing of 0.2 eV. Each energy had a search for lower electronic states. rev-vdW-DF2's also tested for a magnet, and the other methods have spin only where it found one. In a bond or a structure the slab's atoms are marked (s) and the layer's (l), and z is from the slab's highest atom under the layer alone. Atoms count as bonded within 1.22 times the sum of their covalent radii plus 0.1 Å, and hollows of different stacking aren't told apart. Wavenumbers are with the slab held still, so by the reduced mass the stretch of a bond to one of its atoms is too low, by up to about half where that atom is much the lighter. The layer is held still too, so the stretch of a heavy atom's bond to one of its light atoms can be several times too low. The layer's copies are spectators, and whatever the equation names is added to them. Every structure has that same count, which stay whole on the slab but are arranged anew, and its energy is taken against the layer alone, as its own search arranged it, which needn't be the lowest way. What is added can squeeze the spectators into the rest of a small cell, which can cost more than on a wide face at this coverage. Only a metal atom that is added, bare or in a complex, may bond to spectators, and not if one of its ligands is their like. Any other bond to one counts as another species, and so as another step. Whether such a layer would form, or last at a process's temperature, isn't tested here.", "the_layer_alone_in_rev-vdW-DF2": {"copies_by_their_bonds": {"N to 1 Al (×2)": 3, "N to 1 Al; N to 1 Ni": 2}}, "known_errors": ["Against 9 binding energies of H, O and small molecules on Ru, Rh and Ir, derived from measurements, the mean absolute error was 0.33 eV (29% of the mean size) in rev-vdW-DF2, 0.49 (43%) in r²SCAN+rVV10, 0.33 (29%) in optB88-vdW and 0.29 (25%) in RPBE. In rev-vdW-DF2, all of them were too strong. RPBE's error is mostly that of NH₃ and two alkanes, which it binds too weakly or not at all. In rev-vdW-DF2, 7 differences between them of over 0.2 eV (0.61 on average) were 25% off, and 100% had the right sign. So rev-vdW-DF2 missed our pass mark (0.2 eV and 25%, with differences under 50% off and 85% right in sign). Trends between faces are barely tested. No measured case had a halogen, a precursor or a large ligand, or was on Mo or a compound.", "In all 26 whole reactions that were checked against tabulated enthalpies (of metal halides, carbonyls and RuO₄), all four methods put the way from the gaseous precursor to the film too far uphill, by a mean 1.6 to 1.9 eV a molecule (47% to 57% of the mean size). Their spread doesn't show this error, and how it's shared among the steps is unknown.", "That check is of clean faces. Among spectators only two values were checked, water's binding among O on Ru and CO's barrier to burning among O on Rh (with 0.44 of a layer, against the measured 0.5), and the mean absolute error was 0.18 eV (20% of the mean size) in rev-vdW-DF2, 0.33 (37%) in r²SCAN+rVV10, 0.18 (21%) in optB88-vdW and 0.27 (30%) in RPBE. These are too few for a pass.", "A lower arrangement may exist. A fragment that is no step's reactant has seldom had such a start.", "Of 161 random states and tops on covered faces, a search twice as long from another seed found one lower by over 0.1 eV for 29 (18%), by 1.12 eV at most, and only a higher one for 25. It found one for 1 of the 2 that had none.", "In 14 random cases with no spin in the narrower cells, VASP's r²SCAN+rVV10 gave the saddles' heights over their two ends within 0.008 eV of this program's on average (1.0% of their mean size), and 0.04 eV at worst."], "search": "The learned potential PET-MAD relaxed 56 starts, and then 48 changes to the lowest. The starts brought the free molecule down onto the layer or into a hole in it, or took its poses from the clean face, so a lower form may lie behind a barrier. Some were set aside, as it broke up (3 starts); it bonded to a spectator (1 start). Another learned potential relaxed the lowest again. DFT relaxed 6 of the proposed structures. The given state is from one that was taken from the path of a step.", "reaction": "AlH(CH3)2(g) → AlH(CH3)2*", "its_energy_eV": {"covered": {"rev-vdW-DF2": -0.95, "r²SCAN+rVV10": -1.43, "optB88-vdW": -0.9, "RPBE": 1.47, "range": "2.90 eV, 244% of their mean size (0.53 eV without RPBE)", "signs": "differ, but only by RPBE's"}, "clean": {"rev-vdW-DF2": -1.78, "r²SCAN+rVV10": -2.09, "optB88-vdW": -1.72, "RPBE": -1.06}}, "rise_from_the_clean_face_eV": {"rev-vdW-DF2": 0.84, "r²SCAN+rVV10": 0.66, "optB88-vdW": 0.82, "RPBE": 2.53, "range": "1.87 eV, 154% of their mean size (0.18 eV without RPBE)", "signs": "agree"}, "entrance": {"about": "A rough estimate of what it costs to get through the layer. PET-MAD pressed the molecule through the layer onto the slab and lifted it off in several ways, and DFT relaxed only the highest point of the lowest one or two, with the height of its centre held and springs that keep its bonds from stretching far, which can raise it. A point whose layer then moved by over 0.8 Å is passed over, so the easiest way in may be lower. It lay 5.8 Å from the slab. That is no saddle, it includes any rearranging of the layer, and the factor has no entropy. The layer moved by up to 0.5 Å in that relaxation, so a point further in may lie higher.", "above_the_free_molecule_eV": {"r²SCAN+rVV10": 0.05, "optB88-vdW": 0.12, "RPBE": 0.89, "signs": "agree"}, "°C": [200, 300, 400], "log10_Boltzmann_factor": {"rev-vdW-DF2": [-1.7, -1.4, -1.2], "r²SCAN+rVV10": [-0.5, -0.4, -0.4], "optB88-vdW": [-1.2, -1.0, -0.9], "RPBE": [-9.5, -7.8, -6.7], "range": [9.0, 7.4, 6.3], "range_without_RPBE": [1.2, 1.0, 0.8]}}, "in_rev-vdW-DF2": {"bonded": "Al to 1 Al and 2 Ni; H to 1 Ni", "bonded_on_the_clean_face": "Al to 2 Al and 2 Ni; H to 1 Ni", "bonds_to_the_slab_Å": {"Al1–Ni(s)": [2.6, 2.6], "Al1–Al(s)": [2.73], "H10–Ni(s)": [1.54]}, "own_bonds_Å": {"Al1–C2": 2.01, "Al1–C6": 2.03, "Al1–H10": 1.83}, "bader_charge_e": -0.04, "bader_charges_e": {"Al1": 1.93, "C2": -0.67, "C6": -0.64}, "work_function_eV": {"the_layer_alone": 2.57, "with_it": 2.74}, "wavenumbers_cm-1": "84 108 142 155 164 205 226 232 242 322 524 553 589 611 640 707 1035 1135 1145 1391 1393 1402 1406 1695 2889 2893 2963 2989 2999 3030", "to_the_nearest_spectators_Å": ["H9–H(l) 2.30", "H7–H(l) 2.50", "Al1–C(l) 3.51"], "structure_Å": "Al1 0.00 0.00 1.72; C2 -0.50 -1.55 2.90; H3 -0.36 -1.34 3.97; H4 -1.58 -1.68 2.72; H5 -0.05 -2.52 2.65; C6 0.08 1.58 2.98; H7 0.24 2.55 2.47; H8 0.95 1.41 3.64; H9 -0.78 1.69 3.65; H10 1.64 0.55 1.12; Al(s) -0.92 1.38 -0.45; Ni(s) -0.83 -1.13 -0.47; Ni(s) 1.43 0.45 -0.41; H(l) -1.68 3.76 3.19; H(l) 2.48 3.61 2.16; C(l) 3.14 -1.47 2.27"}, "notes": ["Some of the clean face's values are from a cell of another width."], "run_times": ["a search for a fragment's layers with the learned potential PET-MAD (232 atoms): 5,653 s on 16 vCPUs (AMD EPYC).", "anneals by molecular dynamics, and relaxations with a learned potential, and not DFT (187 atoms): 115 s on one shared H100.", "relaxations with a learned potential, and not DFT, 2 runs (187 to 197 atoms): 2 to 4 s each on one shared H100.", "rev-vdW-DF2 relaxation of a slab in our DFT code, 10 runs (187 to 197 atoms): 107 to 1,628 s each on 16 vCPUs (AMD EPYC, Intel Xeon).", "rev-vdW-DF2 single point on a slab in our DFT code, with a search for lower electronic states, 6 runs (187 to 197 atoms): 58 to 1,047 s each on 16 vCPUs (AMD EPYC, Intel Xeon).", "a search for a fragment's poses with the learned potential PET-MAD (122 atoms): 1,419 s on 16 vCPUs (AMD EPYC).", "a search for a fragment's poses among spectators with the learned potential PET-MAD (197 atoms): 3,674 s on 16 vCPUs (Intel Xeon).", "r²SCAN+rVV10 single point on a slab in our DFT code, with a search for lower electronic states, 4 runs (187 to 197 atoms): 291 to 1,345 s each on 16 vCPUs (AMD EPYC, Intel Xeon).", "optB88-vdW single point on a slab in our DFT code, with a search for lower electronic states, 4 runs (187 to 197 atoms): 105 to 179 s each on 16 vCPUs (AMD EPYC, Intel Xeon).", "RPBE single point on a slab in our DFT code, with a search for lower electronic states, 4 runs (187 to 197 atoms): 94 to 231 s each on 16 vCPUs (AMD EPYC, Intel Xeon).", "rev-vdW-DF2 force constants of an adsorbate by finite differences in our DFT code, 2 runs (197 atoms): 982 to 2,346 s each on 16 vCPUs (AMD EPYC, Intel Xeon).", "rev-vdW-DF2 relaxation with a molecule's height held in our DFT code, with the learned potential PET-MAD choosing the steps, 2 runs (197 atoms): 516 to 565 s each on 16 vCPUs (AMD EPYC, Intel Xeon).", "a run of our DFT code that needed more memory (197 atoms): 299 s on 16 vCPUs (AMD EPYC).", "rev-vdW-DF2 single point on a slab in our DFT code, with a search for lower electronic states (197 atoms): 455 s on 32 vCPUs (Intel Xeon)."]}